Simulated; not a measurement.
{"material": "amorphous SiO₂/largely crystalline HfO₂ with an oxide layer of 50% La and 50% Ta", "family": "dipole layers between amorphous silica and largely crystalline hafnia", "design": {"dopant": "La", "codopant": "Ta", "share": 50}, "added_cations_1e14_per_cm2": {"La": 3.63, "Ta": 3.63}, "method": "Learned potentials made this structure. NEP89 quenched the two films, and PET-MAD relaxed them, and then, with every mass set to 25 u, melted the middle of the stack at 5000 K, held it at 3200 K for 4.5 ps, cooled it to 1400 K in 9 ps and then to 100 K, and relaxed it. r²SCAN at 500 eV (PAW, Γ point, dipole correction) then relaxed it for up to 12 steps, towards 0.12 eV/Å. Atoms tagged 0 stayed where the potentials put them, and those tagged 2 moved as one body. The undoped stacks' and crystalline oxides' values were calculated beforehand in the DFT code, with the same PAW files. A threshold shift is the vacuum step of a blank, which is the same stack with a layer of HfO₂, less this stack's.", "check_against_measurements": "This method missed its check: for six elements, differences between mean shifts were 0.32 V off, where 0.25 was allowed and predicting no change gives 0.44. That supports a large change's direction, and not its size. The other quantities are unchecked.", "limits": "There is no silicon channel, gate metal or fixed charge, and the layer was put at the interface by hand. The potentials have no explicit long-range electrostatics. PET-MAD's energies favour large dipoles more than r²SCAN's do, so it probably exaggerates differences between layers. The slab's free faces can set its gap. The melt's height is fixed by an assumed volume for each oxide, which the added thickness mostly repeats.", "note": "This is one small glass. Its step scatters from glass to glass by 0.6 to 1.2 V, depending on the layer, so only the mean of many is a prediction. A state's shares are as the DFT code divides it among the atoms, and another division would give other shares.", "zero_of_the_shifts": "The blank only adds HfO₂ to HfO₂, which should shift nothing, yet its vacuum step lies 0.26 ± 0.05 V from that of the stack with no layer, for an unknown cause. So the zero of these shifts is unsure by about that much, and those from the blank were mostly more negative than the measured ones.", "threshold_shift_of_all_cells_V": {"mean": -0.384, "standard_error": 0.066, "cells": 128, "mean_from_the_stack_with_no_layer": -0.119}, "r2SCAN": {"vacuum_step_hafnia_less_silica_eV": -1.849, "slab_gap_eV": 3.588, "highest_filled_state_shares": {"O": 0.93, "Si": 0.01, "Hf": 0.0, "Ta": 0.01, "La": 0.06}, "lowest_empty_state_shares": {"O": 0.39, "Si": 0.0, "Hf": 0.61, "Ta": 0.0, "La": 0.0}, "threshold_shift_V": 0.02, "largest_force_left_eV_per_angstrom": 0.067, "dopants": {"La": {"effective_coordination_number": 4.66, "oxygen_bond_angstrom": 2.365, "share_of_its_oxygens_on_Si": 0.41, "share_of_its_oxygens_on_Hf": 0.24}, "Ta": {"effective_coordination_number": 4.7, "oxygen_bond_angstrom": 1.921, "share_of_its_oxygens_on_Si": 0.31, "share_of_its_oxygens_on_Hf": 0.38}}, "Si_O_Si_bridges": 43, "oxygens_on_one_Si": 11, "O_O_bonds": 0}, "structure_from_the_learned_potentials": {"cell_angstrom": [10.5, 10.5, 30.0], "elements": "O O Si O O Si O O O O Si Si O Si O O Si Si Si O Si O O O Si Si O O O O Si Si O O O O Si O O O O O Si O Si Si O Si O O O O Si O O O O O O O O Si O Si Si Si O O Si O O O O O Hf O O O O O O Hf Hf Hf Hf O Hf Hf O O O O O O O Hf O Hf O O O O O O Hf O Hf Hf O O Hf O Hf O O O O O Hf Hf Hf O O Hf O O O Hf O O O Hf Hf O O Hf O O O O Hf Hf O O Ta O O O O O O O O O Ta O La La O La Ta La O Ta O O O O", "tags": "100111001101111001110010100101000110100000010100001100010110011111110101211221212111122111112222212112211222112221221111111122221112212212112222111111111111111111111111", "positions_angstrom": [[1.706, 5.626, 12.123], [4.109, 6.675, 7.625], [1.584, 4.051, 8.148], [9.738, 1.359, 11.295], [6.393, 5.972, 11.693], [1.499, 4.186, 11.408], [2.352, 7.379, 5.872], [8.678, 5.124, 7.765], [3.638, 1.754, 10.296], [8.794, 3.419, 9.847], [1.629, 8.667, 6.592], [6.763, 7.12, 12.821], [0.615, 0.536, 15.481], [1.615, 8.893, 9.768], [6.263, 8.538, 12.162], [1.655, 8.47, 8.218], [7.398, 9.168, 8.681], [1.873, 0.798, 16.635], [6.611, 9.865, 11.324], [2.675, 3.288, 12.062], [3.836, 0.393, 6.45], [2.869, 3.189, 7.68], [2.975, 7.867, 12.765], [0.127, 3.354, 7.984], [2.664, 6.86, 11.592], [7.943, 5.652, 6.401], [7.91, 9.407, 5.581], [0.366, 9.725, 10.394], [6.96, 10.434, 7.761], [1.658, 7.478, 10.497], [5.672, 6.67, 8.044], [6.789, 10.482, 6.14], [5.194, 10.15, 5.9], [2.983, 9.705, 10.03], [3.156, 7.249, 15.806], [5.534, 3.272, 6.806], [0.222, 0.147, 11.754], [0.074, 8.82, 6.104], [6.182, 8.06, 8.74], [6.534, 6.389, 6.713], [7.602, 4.289, 5.529], [2.514, 9.981, 6.198], [3.943, 3.288, 6.45], [5.408, 10.401, 10.366], [9.007, 8.393, 6.307], [6.714, 2.036, 12.879], [3.984, 0.674, 8.055], [2.973, 6.073, 6.619], [8.116, 2.613, 7.432], [3.692, 1.853, 5.696], [10.441, 3.815, 11.867], [1.662, 4.242, 9.792], [9.042, 3.619, 8.279], [3.614, 4.779, 5.796], [7.008, 1.477, 5.496], [3.973, 6.301, 10.775], [8.846, 6.849, 5.754], [2.319, 9.564, 16.552], [5.914, 6.804, 14.246], [8.65, 8.45, 7.905], [5.913, 5.393, 9.013], [4.029, 0.352, 9.646], [7.057, 0.516, 12.378], [9.204, 2.865, 11.303], [4.073, 2.758, 11.455], [5.34, 5.444, 10.587], [10.042, 9.915, 13.099], [4.986, 3.907, 10.817], [7.038, 2.917, 6.266], [7.769, 9.567, 10.2], [1.665, 5.462, 7.37], [5.087, 2.118, 12.548], [0.584, 5.984, 24.498], [1.52, 9.521, 20.455], [2.87, 4.233, 20.355], [8.224, 7.725, 22.489], [5.504, 0.73, 22.684], [1.615, 6.012, 20.496], [8.268, 2.473, 24.444], [4.109, 9.486, 20.791], [0.579, 2.484, 24.503], [5.221, 9.436, 18.94], [2.738, 7.747, 20.36], [0.254, 5.915, 19.018], [5.492, 6.038, 19.114], [0.577, 9.486, 24.504], [6.976, 4.224, 24.071], [8.15, 7.539, 20.437], [6.647, 0.277, 19.38], [4.329, 4.238, 18.99], [6.91, 5.893, 20.634], [9.468, 7.593, 18.946], [8.224, 4.222, 22.486], [8.268, 9.47, 24.45], [5.503, 4.229, 22.681], [1.726, 7.735, 24.075], [0.254, 0.732, 22.687], [2.806, 0.706, 20.306], [2.974, 7.741, 22.488], [4.103, 2.445, 20.836], [6.084, 2.27, 17.242], [8.224, 0.721, 22.491], [5.503, 7.732, 22.683], [9.458, 2.539, 20.791], [5.487, 2.508, 19.081], [0.252, 7.734, 22.688], [4.388, 2.48, 22.97], [6.975, 7.725, 24.074], [6.933, 2.557, 20.497], [5.483, 9.109, 16.988], [1.724, 0.734, 24.078], [8.273, 5.969, 24.444], [9.639, 2.479, 22.973], [4.049, 7.661, 18.875], [5.827, 2.478, 24.498], [3.02, 9.486, 24.449], [8.56, 4.896, 15.395], [4.127, 6.003, 20.829], [8.092, 4.237, 20.27], [0.025, 9.464, 18.992], [0.308, 2.499, 18.912], [1.425, 7.806, 18.588], [6.558, 7.988, 19.381], [8.196, 0.893, 20.402], [2.975, 4.232, 22.485], [3.025, 5.984, 24.439], [3.022, 2.487, 24.447], [9.641, 5.978, 22.972], [10.299, 9.041, 16.962], [9.525, 0.818, 18.853], [1.632, 2.4, 20.382], [9.637, 9.481, 22.976], [6.973, 0.724, 24.076], [9.577, 4.19, 18.782], [5.831, 5.978, 24.495], [4.392, 5.981, 22.967], [9.448, 5.879, 20.802], [0.253, 4.229, 22.687], [1.613, 4.28, 18.668], [9.138, 9.48, 20.726], [1.729, 4.232, 24.073], [4.387, 9.482, 22.974], [5.826, 9.477, 24.502], [2.974, 0.738, 22.492], [9.83, 9.717, 15.021], [8.312, 7.073, 13.154], [6.741, 2.325, 14.448], [4.162, 0.795, 18.809], [3.668, 4.321, 16.203], [4.783, 9.246, 14.578], [5.687, 6.426, 17.042], [7.852, 3.006, 12.194], [3.214, 1.178, 15.789], [0.879, 5.97, 16.916], [1.911, 4.23, 16.416], [8.133, 10.111, 15.378], [2.635, 9.807, 13.831], [9.964, 5.702, 13.981], [1.493, 0.538, 18.354], [5.618, 0.68, 15.707], [1.457, 7.881, 16.558], [6.613, 4.333, 16.054], [6.8, 4.399, 18.646], [4.986, 7.704, 15.695], [1.218, 4.309, 14.76], [1.242, 2.439, 16.984], [0.502, 7.995, 14.856], [1.668, 0.575, 12.268]]}, "structure_after_r2SCAN": {"cell_angstrom": [10.5, 10.5, 30.0], "elements": "O O Si O O Si O O O O Si Si O Si O O Si Si Si O Si O O O Si Si O O O O Si Si O O O O Si O O O O O Si O Si Si O Si O O O O Si O O O O O O O O Si O Si Si Si O O Si O O O O O Hf O O O O O O Hf Hf Hf Hf O Hf Hf O O O O O O O Hf O Hf O O O O O O Hf O Hf Hf O O Hf O Hf O O O O O Hf Hf Hf O O Hf O O O Hf O O O Hf Hf O O Hf O O O O Hf Hf O O Ta O O O O O O O O O Ta O La La O La Ta La O Ta O O O O", "tags": "100111001101111001110010100101000110100000010100001100010110011111110101211221212111122111112222212112211222112221221111111122221112212212112222111111111111111111111111", "positions_angstrom": [[1.722, 5.582, 12.119], [4.109, 6.675, 7.625], [1.584, 4.051, 8.148], [9.738, 1.297, 11.218], [6.494, 5.865, 11.628], [1.534, 4.142, 11.397], [2.352, 7.379, 5.872], [8.678, 5.124, 7.765], [3.647, 1.697, 10.295], [8.805, 3.425, 9.842], [1.629, 8.667, 6.592], [6.893, 7.006, 12.734], [0.822, 0.322, 15.325], [1.647, 8.843, 9.766], [6.345, 8.422, 12.103], [1.655, 8.47, 8.218], [7.398, 9.168, 8.681], [2.101, 0.561, 16.476], [6.64, 9.781, 11.301], [2.731, 3.271, 12.044], [3.836, 0.393, 6.45], [2.869, 3.189, 7.68], [3.01, 7.833, 12.747], [0.127, 3.354, 7.984], [2.694, 6.809, 11.592], [7.943, 5.652, 6.401], [7.91, 9.407, 5.581], [0.387, 9.67, 10.351], [6.96, 10.434, 7.761], [1.707, 7.421, 10.477], [5.672, 6.67, 8.044], [6.789, 10.482, 6.14], [5.194, 10.15, 5.9], [3.021, 9.647, 10.029], [3.314, 6.971, 15.684], [5.534, 3.272, 6.806], [0.25, 0.109, 11.688], [0.074, 8.82, 6.104], [6.182, 8.06, 8.74], [6.534, 6.389, 6.713], [7.602, 4.289, 5.529], [2.514, 9.981, 6.198], [3.943, 3.288, 6.45], [5.419, 10.339, 10.379], [9.007, 8.393, 6.307], [6.743, 1.956, 12.806], [3.984, 0.674, 8.055], [2.973, 6.073, 6.619], [8.116, 2.613, 7.432], [3.692, 1.853, 5.696], [10.482, 3.732, 11.842], [1.689, 4.229, 9.788], [9.042, 3.619, 8.279], [3.614, 4.779, 5.796], [7.008, 1.477, 5.496], [4.011, 6.225, 10.816], [8.846, 6.849, 5.754], [2.517, 9.328, 16.359], [6.044, 6.625, 14.136], [8.65, 8.45, 7.905], [5.913, 5.393, 9.013], [4.05, 0.304, 9.635], [7.057, 0.407, 12.395], [9.235, 2.81, 11.259], [4.108, 2.718, 11.422], [5.374, 5.382, 10.574], [10.108, 9.827, 13.002], [5.042, 3.835, 10.769], [7.038, 2.917, 6.266], [7.808, 9.56, 10.186], [1.665, 5.462, 7.37], [5.117, 2.047, 12.506], [0.83, 5.739, 24.309], [1.754, 9.283, 20.289], [3.096, 4.0, 20.155], [8.47, 7.48, 22.3], [5.75, 0.485, 22.495], [1.853, 5.775, 20.302], [8.515, 2.228, 24.255], [4.346, 9.246, 20.626], [0.825, 2.239, 24.314], [5.461, 9.198, 18.791], [2.958, 7.514, 20.174], [0.483, 5.683, 18.822], [5.726, 5.81, 18.966], [0.823, 9.242, 24.316], [7.222, 3.979, 23.882], [8.396, 7.298, 20.251], [6.896, 0.038, 19.204], [4.544, 3.995, 18.799], [7.168, 5.653, 20.474], [9.691, 7.349, 18.751], [8.47, 3.977, 22.297], [8.514, 9.225, 24.261], [5.749, 3.984, 22.492], [1.972, 7.49, 23.886], [0.5, 0.487, 22.498], [3.037, 0.466, 20.123], [3.22, 7.496, 22.3], [4.343, 2.206, 20.66], [6.267, 2.039, 17.096], [8.47, 0.476, 22.302], [5.749, 7.488, 22.494], [9.713, 2.298, 20.612], [5.715, 2.268, 18.929], [0.498, 7.489, 22.5], [4.634, 2.235, 22.781], [7.221, 7.48, 23.885], [7.194, 2.314, 20.316], [5.735, 8.857, 16.86], [1.97, 0.489, 23.89], [8.519, 5.724, 24.255], [9.886, 2.234, 22.784], [4.27, 7.44, 18.713], [6.073, 2.233, 24.309], [3.266, 9.241, 24.26], [8.629, 4.755, 15.313], [4.366, 5.76, 20.65], [8.336, 4.0, 20.082], [0.256, 9.226, 18.822], [0.538, 2.267, 18.721], [1.648, 7.573, 18.397], [6.778, 7.748, 19.25], [8.444, 0.654, 20.212], [3.221, 3.988, 22.296], [3.271, 5.74, 24.25], [3.268, 2.243, 24.258], [9.888, 5.734, 22.783], [10.5, 8.85, 16.817], [9.767, 0.586, 18.674], [1.879, 2.17, 20.179], [9.884, 9.236, 22.787], [7.219, 0.48, 23.887], [9.811, 3.95, 18.601], [6.077, 5.733, 24.306], [4.638, 5.736, 22.778], [9.7, 5.643, 20.617], [0.5, 3.984, 22.498], [1.842, 4.058, 18.466], [9.386, 9.236, 20.548], [1.975, 3.987, 23.884], [4.633, 9.237, 22.785], [6.072, 9.233, 24.313], [3.22, 0.494, 22.303], [9.998, 9.524, 14.903], [8.437, 6.991, 13.077], [6.829, 2.218, 14.37], [4.395, 0.544, 18.65], [3.854, 4.108, 15.944], [4.929, 9.049, 14.494], [5.845, 6.207, 16.919], [7.863, 2.924, 12.122], [3.439, 0.942, 15.627], [1.049, 5.739, 16.714], [2.105, 4.005, 16.221], [8.306, 9.935, 15.321], [2.847, 9.886, 13.663], [10.049, 5.542, 13.952], [1.736, 0.299, 18.188], [5.974, 0.39, 15.57], [1.633, 7.659, 16.361], [6.655, 4.131, 15.914], [7.012, 4.169, 18.5], [5.123, 7.499, 15.576], [1.328, 4.035, 14.607], [1.483, 2.202, 16.818], [0.606, 7.8, 14.706], [1.682, 0.594, 12.172]]}, "run_times": ["melt and quench of 2 cells with the learned potential PET-MAD, 64 runs (168 atoms): 2,310 to 6,753 s each on 4 vCPUs (AMD EPYC, Intel Xeon).", "r²SCAN relaxation, 128 runs (168 atoms): 128 to 709 s each on 16 vCPUs (AMD EPYC, Intel Xeon).", "HSE06 single point, 4 runs (168 atoms): 451 to 754 s each on 16 vCPUs (AMD EPYC)."]}